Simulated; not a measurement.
{"material": "amorphous SnO₂", "defect": "C in place of O", "method": "These results are calculated by density functional theory, in the hybrid HSE06 unless a key names another functional. The film is modelled by 6 periodic cells, with no surface, which were chosen from 8 for a low energy and a wide gap. First the learned potential PET-MAD-S 1.6 quenched them from the melt at about 60 K/ps, with springs to keep hot anions from pairing. r²SCAN then aged each by keeping whichever of over 100 local disturbances lowered it, and r²SCAN+rVV10 relaxed it to zero stress. Plain r²SCAN then relaxed its atoms once more. Each site is a random O atom of a cell. The film only relaxes about the defect, and isn't melted or annealed with it, so an impurity that was there during growth may be bonded otherwise. Our plane-wave PAW DFT code relaxed each charge at fixed volume and spin, first in r²SCAN (500 eV) from distorted starts and from the neighbouring charges' structures, and then in HSE06 (450 eV) from the best of those, at the k-point (¼, ¼, ¼), with Γ too for the band edges. Spin–orbit coupling and zero-point motion are left out. Charged cells have Kumagai and Oba's correction, and vertical levels that of Gake et al., both in our own code, with the film's dielectric constants from perturbation theory in r²SCAN, at Γ in one to three of its cells.", "known_error": "In our tests, mostly on vacancies, H and main-group guests in oxides and nitrides, a site's thermodynamic level in HSE06 moved by 0.05 eV in VASP at the same structures (root mean square), by 0.2 in a cell four times as large, and by 0.2 with 60% more starts, which moved a mean of six sites by 0.1. Most hardly moved, and a few by 1 eV or more. Those starts moved HSE06's vertical levels by 0.4 eV, and formation energies in both HSE06 and r²SCAN by 0.2, apart from two sites in Si₃N₄. Where we compared them, HSE06's gaps of such cells lay from about 1.5 eV under measured ones (SiO₂ and AlN) to about 1 over (Nb₂O₅), so whether a level near an edge is in a real film's gap isn't settled.", "check_against_measurements": "In HSE06, eleven vertical levels in amorphous oxides were 0.9 eV from measured absorption, photoemission and detrapping energies (root mean square), which misses our bar of 0.6, though an absorption also has the attraction that these leave out. The error in a change was 1.2 eV, against 2.1 for predicting none. HSE06's thermodynamic levels in two silicate glasses failed against redox potentials in melts: under 80% of pairs were in order, and changes were worse than predicting none. A melt compensates each charge and these cells don't, and the errors follow the defect's charge, by about 1 eV for each unit.", "warnings": [], "definitions": "A level is the Fermi level at which two relaxed charges are equal in energy, whatever barrier lies between them. A vertical level keeps the atoms of its first charge, and has no attraction between electron and hole. Each method's edges are its own highest filled and lowest empty levels of the same cell with nothing added. They can be tail states, and they and the film's own traps can lie on the miscoordinated atoms that a fast quench leaves. U is the level at which a charge gains an electron less that at which it loses one. It is given only at sites where every carrier is on or beside the defect, so its mean needn't be the difference of the mean levels. A carrier counts as spread if under about half of it lies in a sphere of 15 atoms' volume. So small a cell can't hold a shallow, hydrogen-like state. A state with no unpaired electron is spin-restricted. Each method has its own state of each charge, which is the lowest that it found, except that one with a spread carrier has to be 0.7 eV lower to count, and one with a carrier trapped elsewhere 0.5 eV. Charges that weren't tried can be lower, as the film itself can trap further carriers. A bond is any contact within 0.45 Å of the covalent radii's sum that no third atom bridges at over 80°. Formation energies have the Fermi level at the method's own valence edge, and exchange atoms with graphite and O₂ molecules. They leave out what the glass itself gained, where undoing the defect shows a gain.", "charges_tried": ["+2", "+1", "0", "−1", "−2"], "sites": 6, "levels": [{"charges": "+2/+1", "above_valence_edge_in_hse06_ev": {"mean": 3.27, "standard_deviation": 0.03, "sites": 2}, "below_conduction_edge_in_hse06_ev": {"mean": -0.89, "standard_deviation": 0.03, "sites": 2}, "above_valence_edge_by_site_in_hse06_ev": [null, null, 3.29, null, null, 3.24], "above_valence_edge_where_all_carriers_are_on_or_beside_the_defect_in_hse06_ev": {"mean": 3.29, "sites": 1}, "above_valence_edge_in_r2scan_ev": {"mean": 2.44, "sites": 1}, "notes_on_hse06": ["At 4 of the 6 sites there is no value, as a carrier is spread over the cell at charge +1.", "At 2 of the 6 sites it lies above the conduction edge, so charge +1 is at best metastable.", "At 1 of the 6 sites a carrier lies mainly on the film's atoms beyond the defect's first neighbours at charge +2 and +1, in a trap that the film has anyway or that the defect made."]}, {"charges": "+1/0", "above_valence_edge_in_hse06_ev": {"mean": 2.33, "standard_deviation": 0.08, "sites": 2}, "below_conduction_edge_in_hse06_ev": {"mean": 0.05, "standard_deviation": 0.08, "sites": 2}, "above_valence_edge_by_site_in_hse06_ev": [null, null, 2.39, null, null, 2.27], "above_valence_edge_where_all_carriers_are_on_or_beside_the_defect_in_hse06_ev": {"mean": 2.39, "sites": 1}, "above_valence_edge_in_r2scan_ev": {"mean": 1.63, "sites": 1}, "notes_on_hse06": ["At 2 of the 6 sites there is no value, as a carrier is spread over the cell at charge +1 and 0.", "At 2 of the 6 sites there is no value, as a carrier is spread over the cell at charge +1.", "At 1 of the 6 sites it lies above the conduction edge, so charge 0 is at best metastable.", "At 1 of the 6 sites neither charge is the lowest anywhere in the gap.", "At 1 of the 6 sites a carrier lies mainly on the film's atoms beyond the defect's first neighbours at charge +1 and 0, in a trap that the film has anyway or that the defect made."]}, {"charges": "0/−1", "above_valence_edge_in_hse06_ev": null, "below_conduction_edge_in_hse06_ev": null, "above_valence_edge_by_site_in_hse06_ev": [null, null, null, null, null, null], "notes_on_hse06": ["At 4 of the 6 sites there is no value, as a carrier is spread over the cell at charge −1.", "At 2 of the 6 sites there is no value, as a carrier is spread over the cell at charge 0."]}, {"charges": "−1/−2", "above_valence_edge_in_hse06_ev": {"mean": 3.34, "standard_deviation": 0.41, "sites": 2}, "below_conduction_edge_in_hse06_ev": {"mean": -1.03, "standard_deviation": 0.56, "sites": 2}, "above_valence_edge_by_site_in_hse06_ev": [3.05, null, null, 3.63, null, null], "above_valence_edge_in_r2scan_ev": {"mean": 2.52, "standard_deviation": 0.35, "sites": 2}, "notes_on_hse06": ["At 2 of the 6 sites it lies above the conduction edge, so charge −2 is at best metastable.", "At 2 of the 6 sites there is no value, as a carrier is spread over the cell at charge −1.", "At 2 of the 6 sites there is no value, as a carrier is spread over the cell at charge −1 and −2."]}, {"charges": "+2/0", "above_valence_edge_in_hse06_ev": {"mean": 2.87, "standard_deviation": 0.11, "sites": 4}, "below_conduction_edge_in_hse06_ev": {"mean": -0.56, "standard_deviation": 0.17, "sites": 4}, "above_valence_edge_by_site_in_hse06_ev": [null, 2.86, 2.84, null, 3.02, 2.76], "above_valence_edge_where_all_carriers_are_on_or_beside_the_defect_in_hse06_ev": {"mean": 2.85, "standard_deviation": 0.02, "sites": 2}, "above_valence_edge_in_r2scan_ev": {"mean": 1.95, "standard_deviation": 0.1, "sites": 4}, "notes_on_hse06": ["At 4 of the 6 sites it lies above the conduction edge, so charge 0 is at best metastable.", "At 2 of the 6 sites there is no value, as a carrier is spread over the cell at charge 0.", "At 1 of the 6 sites a carrier lies mainly on the film's atoms beyond the defect's first neighbours at charge +2, in a trap that the film has anyway or that the defect made.", "At 1 of the 6 sites a carrier lies mainly on the film's atoms beyond the defect's first neighbours at charge +2 and 0, in a trap that the film has anyway or that the defect made."]}, {"charges": "0/−2", "above_valence_edge_in_hse06_ev": {"mean": 3.51, "standard_deviation": 0.12, "sites": 2}, "below_conduction_edge_in_hse06_ev": {"mean": -1.27, "standard_deviation": 0.03, "sites": 2}, "above_valence_edge_by_site_in_hse06_ev": [null, 3.42, null, null, 3.59, null], "above_valence_edge_in_r2scan_ev": {"mean": 2.62, "standard_deviation": 0.1, "sites": 2}, "notes_on_hse06": ["At 2 of the 6 sites there is no value, as a carrier is spread over the cell at charge 0.", "At 2 of the 6 sites it lies above the conduction edge, so charge −2 is at best metastable.", "At 2 of the 6 sites there is no value, as a carrier is spread over the cell at charge −2."]}], "vertical_levels": [{"from_charge": "+1", "to_charge": "+2", "above_valence_edge_in_hse06_ev": {"mean": 0.84, "sites": 1}, "below_conduction_edge_in_hse06_ev": {"mean": 1.54, "sites": 1}, "above_valence_edge_by_site_in_hse06_ev": [null, null, 0.84, null, null, null], "notes_on_hse06": ["At 5 of the 6 sites there is no value, as a carrier lay away from the defect, the orbital nearest the gap wasn't the defect's, the changed state wasn't found on it, or a calculation failed. The mean leaves such sites out."]}, {"from_charge": "0", "to_charge": "+1", "above_valence_edge_in_hse06_ev": {"mean": 1.1, "standard_deviation": 0.27, "sites": 3}, "below_conduction_edge_in_hse06_ev": {"mean": 1.18, "standard_deviation": 0.24, "sites": 3}, "above_valence_edge_by_site_in_hse06_ev": [null, 1.08, 1.38, null, 0.84, null], "notes_on_hse06": ["At 3 of the 6 sites there is no value, as a carrier lay away from the defect, the orbital nearest the gap wasn't the defect's, the changed state wasn't found on it, or a calculation failed. The mean leaves such sites out."]}, {"from_charge": "−1", "to_charge": "0", "above_valence_edge_in_hse06_ev": {"mean": 0.81, "standard_deviation": 0.12, "sites": 2}, "below_conduction_edge_in_hse06_ev": {"mean": 1.5, "standard_deviation": 0.03, "sites": 2}, "above_valence_edge_by_site_in_hse06_ev": [0.9, null, null, 0.72, null, null], "notes_on_hse06": ["At 4 of the 6 sites there is no value, as a carrier lay away from the defect, the orbital nearest the gap wasn't the defect's, the changed state wasn't found on it, or a calculation failed. The mean leaves such sites out."]}, {"from_charge": "−2", "to_charge": "−1", "above_valence_edge_in_hse06_ev": {"mean": 1.91, "standard_deviation": 0.74, "sites": 4}, "below_conduction_edge_in_hse06_ev": {"mean": 0.36, "standard_deviation": 0.77, "sites": 4}, "above_valence_edge_by_site_in_hse06_ev": [1.42, 1.2, null, 2.8, 2.22, null], "notes_on_hse06": ["At 2 of the 6 sites there is no value, as a carrier lay away from the defect, the orbital nearest the gap wasn't the defect's, the changed state wasn't found on it, or a calculation failed. The mean leaves such sites out.", "At 1 of the 6 sites it lies within the conduction band."]}], "u_by_charge_in_hse06_ev": {"+1": {"mean": -0.9, "sites": 1}}, "states_in_hse06": [{"charge": "+2", "sites_by_where_its_carriers_lie": {"on or beside the defect": 3, "some trapped elsewhere in the film": 3}, "sites_where_it_is_the_lowest_of_the_charges_tried_somewhere_in_the_gap": 6, "sites_by_unpaired_electrons": {"0": 6}, "sites_with_a_new_bond_between_anions": {"C–O": 6}, "the_guests_spin_and_bonds_are_of": "the 3 of these sites with no carrier elsewhere", "bonds_of_the_added_C": {"O": {"mean_number": 2.0, "mean_length_angstrom": 1.4}, "Sn": {"mean_number": 2.0, "mean_length_angstrom": 2.22}}, "formation_energy_in_r2scan_ev": {"mean": 1.27, "standard_deviation": 0.44, "sites": 6}}, {"charge": "+1", "sites_by_where_its_carriers_lie": {"some spread over the cell": 4, "on or beside the defect": 1, "some trapped elsewhere in the film": 1}, "sites_where_it_is_the_lowest_of_the_charges_tried_somewhere_in_the_gap": 0, "sites_by_unpaired_electrons": {"1": 2}, "sites_by_element_with_most_spin": {"C": 1, "Sn": 1}, "sites_with_a_new_bond_between_anions": {"C–O": 2}, "the_guests_spin_and_bonds_are_of": "the 1 of these sites with no carrier elsewhere", "spin_on_the_added_C_where_the_state_has_unpaired_electrons": {"mean": 0.42, "sites": 1}, "bonds_of_the_added_C": {"Sn": {"mean_number": 3.0, "mean_length_angstrom": 2.22}, "O": {"mean_number": 1.0, "mean_length_angstrom": 1.32}}, "formation_energy_in_r2scan_ev": {"mean": 3.99, "sites": 1}}, {"charge": "0", "sites_by_where_its_carriers_lie": {"on or beside the defect": 3, "some spread over the cell": 2, "some trapped elsewhere in the film": 1}, "sites_where_it_is_the_lowest_of_the_charges_tried_somewhere_in_the_gap": 0, "sites_by_unpaired_electrons": {"0": 4}, "sites_with_a_new_bond_between_anions": {"C–O": 4}, "the_guests_spin_and_bonds_are_of": "the 3 of these sites with no carrier elsewhere", "bonds_of_the_added_C": {"Sn": {"mean_number": 3.0, "mean_length_angstrom": 2.19}, "O": {"mean_number": 1.0, "mean_length_angstrom": 1.41}}, "formation_energy_in_r2scan_ev": {"mean": 5.05, "standard_deviation": 0.49, "sites": 4}}, {"charge": "−1", "sites_by_where_its_carriers_lie": {"some spread over the cell": 4, "on or beside the defect": 2}, "sites_where_it_is_the_lowest_of_the_charges_tried_somewhere_in_the_gap": 0, "sites_by_unpaired_electrons": {"1": 2}, "sites_by_element_with_most_spin": {"C": 2}, "spin_on_the_added_C_where_the_state_has_unpaired_electrons": {"mean": 0.86, "standard_deviation": 0.01, "sites": 2}, "bonds_of_the_added_C": {"Sn": {"mean_number": 3.0, "mean_length_angstrom": 2.12}}, "formation_energy_in_r2scan_ev": {"mean": 8.4, "standard_deviation": 0.18, "sites": 2}}, {"charge": "−2", "sites_by_where_its_carriers_lie": {"on or beside the defect": 4, "some spread over the cell": 2}, "sites_where_it_is_the_lowest_of_the_charges_tried_somewhere_in_the_gap": 0, "sites_by_unpaired_electrons": {"0": 4}, "bonds_of_the_added_C": {"Sn": {"mean_number": 3.5, "mean_length_angstrom": 2.14}}, "formation_energy_in_r2scan_ev": {"mean": 10.44, "standard_deviation": 0.65, "sites": 4}}], "film": {"cells": 6, "atoms_in_a_cell": {"O": 70, "Sn": 35}, "atoms_of_all_its_cells_by_number_of_bonds_in_r2scan": {"O": {"2": 32, "3": 369, "4": 19}, "Sn": {"5": 31, "6": 161, "7": 18}}, "density_in_r2scan_rvv10_g_per_cm3": 6.65, "static_dielectric_constant_in_r2scan": 14.85, "electronic_dielectric_constant_in_r2scan": 4.44, "gap_in_hse06_ev": 2.31, "gap_in_r2scan_ev": 1.22, "cells_found_to_trap_one_hole_stably_with_nothing_added_in_hse06": "6 of 6", "level_of_that_hole_above_valence_edge_in_hse06_ev": {"mean": 0.95, "standard_deviation": 0.16, "sites": 6}, "cells_found_to_trap_one_electron_stably_with_nothing_added_in_hse06": "0 of 6"}, "run_times": ["a batch of r²SCAN relaxations in our DFT code, 181 runs (105 atoms): 14 to 909 s each on 16 vCPUs (AMD EPYC, Intel Xeon).", "a batch of r²SCAN single points in our DFT code, 6 runs (105 atoms): 9 to 14 s each on 16 vCPUs (AMD EPYC).", "a batch of HSE06 relaxations in our DFT code, 49 runs (2 to 105 atoms): 22 to 1,969 s each on 16 vCPUs (AMD EPYC, Intel Xeon).", "a batch of HSE06 single points in our DFT code, 11 runs (105 atoms): 34 to 557 s each on 16 vCPUs (AMD EPYC)."]}